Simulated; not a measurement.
{"film": "amorphous Ga–Zn oxide (Ga:Zn = 5:1)", "defect": "an added N₂ molecule", "series": "N₂ molecules in amorphous Ga–Zn oxide (Ga:Zn = 5:1), from site to site", "method": "Plane-wave PAW DFT in our DFT code, at the one k-point (¼, ¼, ¼) and at the film's own fixed lattice. r²SCAN found the structures, with the middle of a smooth cutoff at 330 eV in the searches and then at 540 eV. HSE06, DD-PBE0 and HISS are single points at those structures, at 510 eV. DD-PBE0 has 1/ε∞ = 0.309 of exact exchange, by the film's calculated ε∞, and HISS is a double range-separated hybrid. An even number of electrons was relaxed without spin, and then tested for a lower magnetic state in r²SCAN, but not in the hybrids. \"HSE06, relaxed\" is no single point, but has each structure converged again in HSE06. At each charge DFT relaxed starting structures about the site. Where a first round of those gave a form of the wanted sort, with an even number of electrons, a learned potential proposed more. The lowest form of that sort was taken, which needn't be the lowest in the cell. Where hops were searched, it then settled, step by step, into any lower minimum that it reaches with its charge kept, either over less than 0.2 eV or, if that minimum is no hop away, by a way no higher than its lowest hop. The film wasn't annealed about it. Only whole, neutral N₂ was searched. The first starts lay within about 3.5 Å of the chosen O, and were followed wherever they relaxed to. No dispersion correction was added, which would lower a molecule's energy in the film. Its turning and rattling are treated as harmonic vibrations, which is crude in a wide void. A hop moves the defect by over 1.5 Å, or changes which anions are bonded to each other. It keeps its charge all the way, and in r²SCAN has a barrier back of at least 0.15 eV. Ways on which the charge leaves for a band weren't aimed at, and don't count. A hop may only cross the void that it's in, and leaving that can take several times as much, so the lowest doesn't show how mobile it is. It starts beside its cell's widest void, so the barriers to leaving that are probably higher than those between narrower places. A hop's barrier is r²SCAN's highest saddle over the start, with no zero-point energy or correction for images. Where it has several, those within 0.1 eV of that one were tested too, and some lower ones, as where its prefactor is large. Its rate adds the waiting time over any of them that lengthens the wait by a quarter or more in some method. An untested one may still be the slowest. A rate is along that one way, and counts no time in any minimum but the start. A hop's end may fall further. A single hop may be undone, so these aren't the activation energies of diffusion. Climbing-image nudged elastic bands (NEBs) ran towards the likeliest neighbouring minima. A saddle was sought at each hump, and any that converged was relaxed down both sides, until saddles, or NEBs with no hump, joined the two ends, or a few rounds had run. The lowest hops found are given, with each sort of end in turn. Rates are from harmonic transition-state theory with quantum modes and no thermal expansion, times Skodje and Truhlar's tunnelling factor for a parabolic barrier. A prefactor is one saddle's rate divided by exp(−barrier/kT), so it includes the zero-point energy, which the barrier leaves out. Every method's rate has r²SCAN's prefactor, in which any other mode within 15 cm⁻¹ of zero counts as 15. The modes are the whole cell's, at the lower cutoff. Structures and charges are r²SCAN's. A way that was still unjoined after a few rounds of NEBs was dropped, unless those put it under every joined hop, in which case more were run. In, Ga and Zn count as bonded to O, F or N within 2.65, 2.35 and 2.5 Å, and to Cl within 0.35 more. Two anions are bonded within 2.1 Å, or 2.3 with Cl. A metal's count of O leaves out an added O₂. Its bond to O is broken or made if it passes that length by 0.15 Å on both sides.", "film's_making": "The film is modelled by 8 cubic, periodic and stoichiometric cells of 174 atoms, with no surface and no hydrogen of their own. A learned potential cooled each from a melt, at 10 K/ps from 1,900 to 700 K, at no pressure. r²SCAN relaxed the cells to zero pressure, though a cube keeps a shear stress of about 1 GPa, and aged them: it put a vacancy (neutral, and +2) or a proton at each O, or a hydride beside each metal atom, relaxed, undid that and relaxed again, and kept any form that was over 0.04 eV lower with no O–O or metal–metal bond. A wider search can still find lower ones. A sputtered or ALD film isn't made so, and its structure may differ.", "known_errors": "At 14 sites of seven such defects in two compositions, r²SCAN's search was repeated with about twice the starts and paths. Two, of F and Cl in an O's place, found lower starts and hadn't ended. Of the others' 14 lowest barriers, eight stayed within 0.05 eV, and six fell, by 3 to 23%, so a lower hop is often missed. Converged again in cells four times as large, in r²SCAN at the lower cutoff, 13 barriers moved by 0.06 eV (root mean square; 4% of their mean), and one of them by about 20%. Another, which moves 26 atoms, didn't converge there. At the same structures, 94 r²SCAN barriers, none of them O₂'s, differed in VASP by 0.05 eV (root mean square; 4% of their mean), and the oxide ion's by 9%. Against the RPA at the same structures, 131 barriers of F, Cl, N₂ and the oxide ion differed by 8% in r²SCAN, 4% in HSE06, 5% in DD-PBE0 and 14% in HISS (root mean squares, over their mean of 1.3 eV). These defects' prefactors weren't tested, and nor was the harmonic approximation.", "lab_check": "We know of no measured barrier or rate that is surely this defect's, so these values are unchecked.", "cell": {"atoms": "Ga60 Zn12 O102", "side_Å": 12.89, "film's_density_g/cm³": 5.2}, "site": "cell 2, site 107, an O that was chosen beside its cell's widest void", "charges": [{"charge": "0", "start": {"it_is": "an N₂ molecule", "bonds": ["N–N at 1.092 Å"], "its_anions": [{"atom": "N", "its_metals_(and_how_many_O_each_has)": "none", "Bader_charge_e": 0.03}, {"atom": "N", "its_metals_(and_how_many_O_each_has)": "Ga at 2.27 Å (4 O)", "Bader_charge_e": -0.09}]}, "search": "12 relaxations at neighbouring places, 14 NEBs and 5 saddles, some of which may be the same", "hops": [{"hop": "N₂ moves to another place", "its_move_Å": 7.16, "saddles_on_the_way": 2, "film's_change": {"furthest_move": "N by 7.42 Å", "move_over_0.5_Å": "2 N, 4 O, 1 Ga and 2 Zn", "bonds_broken": "3 Ga–O and 2 Zn–O", "bonds_made": "3 Ga–O"}, "saddle": {"its_unstable_mode_moves_most": "N", "bonds": ["N–N at 1.099 Å"], "its_anions": [{"atom": "N", "its_metals_(and_how_many_O_each_has)": "Zn at 2.46 Å (4 O)", "Bader_charge_e": -0.11}, {"atom": "N", "its_metals_(and_how_many_O_each_has)": "Zn at 2.25 Å (4 O)", "Bader_charge_e": 0.01}], "atoms_within_3.5_Å_of_the_moving_N_xyz": "N 0.00 0.00 0.00; N -0.45 0.36 -0.93; Zn 1.12 -1.50 -1.26; O 2.28 0.08 -0.73; O -1.01 -0.05 2.25; O 0.26 -2.62 0.25; O 0.63 2.74 -0.21; Ga -2.53 0.46 1.22; Ga 2.24 1.86 -0.36; O -2.90 -0.47 -0.40; O -2.29 1.91 -0.09; Ga -2.70 0.94 -1.73", "imaginary_wavenumber_cm⁻¹": 95}, "end": {"it_is": "an N₂ molecule", "bonds": ["N–N at 1.098 Å"], "its_anions": [{"atom": "N", "its_metals_(and_how_many_O_each_has)": "none", "Bader_charge_e": -0.04}, {"atom": "N", "its_metals_(and_how_many_O_each_has)": "Zn at 2.15 Å (4 O)", "Bader_charge_e": -0.1}]}, "end_over_the_start_eV": {"r²SCAN": 0.9, "HSE06": 1.03, "DD-PBE0": 1.09, "HISS": 1.19, "HSE06, relaxed": 1.02}, "barrier_eV": {"r²SCAN": 1.54, "HSE06": 1.61, "DD-PBE0": 1.65, "HISS": 1.74, "HSE06, relaxed": 1.6}, "barrier's_range_across_methods": {"eV": 0.2, "percent_of_their_mean": 12}, "zero-point_change_eV": -0.04, "rates": {"100 °C": {"prefactor_THz": 31.0, "log10_of_the_rate_per_second": {"r²SCAN": -7.3, "HSE06": -8.3, "DD-PBE0": -8.8, "HISS": -10.0, "HSE06, relaxed": -8.1}, "range_in_decades": 2.7}, "250 °C": {"prefactor_THz": 25.0, "log10_of_the_rate_per_second": {"r²SCAN": -1.4, "HSE06": -2.1, "DD-PBE0": -2.5, "HISS": -3.4, "HSE06, relaxed": -2.0}, "range_in_decades": 2.0}, "400 °C": {"prefactor_THz": 23.0, "log10_of_the_rate_per_second": {"r²SCAN": 1.8, "HSE06": 1.3, "DD-PBE0": 1.0, "HISS": 0.3, "HSE06, relaxed": 1.4}, "range_in_decades": 1.5}}}], "barriers_of_the_other_hops_that_were_found,_in_r²SCAN_at_the_lower_cutoff_eV": [1.63, 3.48]}], "note_on_the_runs": "A run of rough relaxations has up to four, with the time of all and the steps of the longest.", "run_times": ["rough r²SCAN relaxations of a search, in our DFT code, 3 runs (176 atoms): 605 to 893 s each on 4 vCPUs (AMD EPYC).", "rough r²SCAN bands, with their saddles and descents, in our DFT code, 14 runs (176 atoms): 255 to 3,627 s each on 4 vCPUs (AMD EPYC, AMD EPYC 9755, Intel Xeon).", "r²SCAN saddle search and single point, in our DFT code (176 atoms): 206 s on 8 vCPUs (AMD EPYC).", "single points in HSE06, DD-PBE0, HISS, with the search for lower states, in our DFT code, 2 runs (176 atoms): 39 s each on one H100.", "HSE06 saddle search and single point, in our DFT code (176 atoms): 43 s on one H100.", "r²SCAN relaxation and single point, in our DFT code (176 atoms): 213 s on 8 vCPUs (AMD EPYC).", "HSE06 relaxation and single point, in our DFT code (176 atoms): 23 s on one H100.", "the whole cell's rough r²SCAN force constants, by finite differences, in our DFT code, 2 runs (176 atoms): 199 to 201 s each on one H100."]}